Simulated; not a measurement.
{"formula": "V7S8", "space_group": "P-1", "property": "electronic permittivity and Born charges", "method": {"name": "HSE06 perturbation theory, with the ions held, on the structure from r²SCAN, in its magnetic order and averaged over that order's domains", "program": "dft", "known_error": "In our tests of HSE06 on 15 magnetic insulators, beside four in which it gave no value or didn't finish, the electronic permittivity was typically 6% from the measured one, and no crystal's mean error was much over 10%, except in two compounds of Eu, whose values were 20 and 51% too high."}, "notes": ["HSE06, or a U, can also open a gap in a crystal that is really a metal, and an insulator's response then doesn't apply to it.", "The indices and the reflectance, at normal incidence, hold well below the gap and above the vibrations, and the polarisability is by Clausius and Mossotti's relation. A single permittivity is a mean over directions, and the single index and the reflectance follow from the mean electronic permittivity. The principal indices are listed lowest first, and the birefringence is their spread.", "Tensors have x along a and y in the plane of a and b, and a Born tensor is that of the atom at its site's listed position, with a row for each direction of the field. An element's sites are numbered in the structure's order.", "The structure's stability wasn't tested in HSE06.", "The remaining notes are on the crystal's structure and ground state.", "A non-collinear magnetic order, of which none was calculated, may be lower.", "r²SCAN can give a metal moments that are too large, or that the real one lacks, and can choose the wrong order.", "r²SCAN's large moments on V made several metals' volumes over 5% too large in our tests."], "caution": "Some of these results are doubtful; see the notes after them.", "structure": {"cell": {"a": 6.925, "b": 7.015, "c": 6.731, "alpha": 58.68, "beta": 75.11, "gamma": 60.7}, "sites": [["V", "1a", 0, 0, 0], ["V", "1c", 0, 0.5, 0], ["V", "1d", 0.5, 0, 0], ["V", "2i", -0.0053, 0.7317, 0.498], ["V", "2i", 0.4914, 0.259, 0.4848], ["S", "2i", 0.1669, 0.0392, 0.2588], ["S", "2i", 0.1694, 0.549, 0.2385], ["S", "2i", 0.334, 0.9603, 0.7484], ["S", "2i", 0.3326, 0.4561, 0.7438]], "relaxed_in": "r²SCAN", "starting_structure": "a calculated one from the Alexandria database"}, "values": {"electronic_permittivity": 12.2, "refractive_index": 3.49, "principal_refractive_indices": [2.957, 2.999, 4.325], "birefringence": 1.368, "reflectance_below_the_gap": 0.307, "electronic_polarisability_Å3_per_formula_unit": 45.8, "electronic_permittivity_tensor": [[8.77, 0.01, 0.44], [0.01, 9.0, 0.27], [0.44, 0.27, 18.7]], "born_charges_e": [{"site": "V1", "mean": 0.51, "tensor": [[1.35, 0.03, 0.12], [0.13, 1.14, 0], [-0.08, -0.37, -0.95]]}, {"site": "V2", "mean": 0.61, "tensor": [[1.16, 0.05, 0.04], [-0.04, 1.38, -0.22], [0.38, 0.74, -0.72]]}, {"site": "V3", "mean": 0.44, "tensor": [[1.36, -0.04, -0.06], [-0.09, 1.17, -0.2], [0.37, 0.23, -1.21]]}, {"site": "V4", "mean": 2.91, "tensor": [[1.85, 0.13, 0.16], [0.05, 1.98, 0.12], [0.18, 0.2, 4.9]]}, {"site": "V5", "mean": 2.58, "tensor": [[2.04, -0.19, 0.08], [-0.07, 2.05, 0.2], [0.38, 0.07, 3.64]]}, {"site": "S1", "mean": -1.7, "tensor": [[-1.52, -0.05, -0.12], [-0.06, -1.57, -0.03], [-0.01, -0.27, -2.0]]}, {"site": "S2", "mean": -1.48, "tensor": [[-1.17, -0.24, -0.32], [-0.25, -1.5, 0.13], [-0.82, 0.3, -1.76]]}, {"site": "S3", "mean": -1.49, "tensor": [[-1.72, 0.04, -0.03], [0.05, -1.17, -0.32], [-0.37, -1.1, -1.59]]}, {"site": "S4", "mean": -1.61, "tensor": [[-1.42, 0.28, 0.19], [0.28, -1.65, 0.1], [0.31, 0.48, -1.76]]}]}, "ground_state": {"method": "r²SCAN", "program": "dft", "energy_above_hull_meV_per_atom": 8, "magnetic_order": "ferrimagnetic", "kind_of_order_is_decided_in_this_method": false}, "notes_on_the_results": {"notes": ["Those differ slightly, which adds to the error of any difference between the runs, and can by itself fail a check.", "The field's first k-mesh was too coarse, so HSE06's response is from a finer one.", "The crystal has no gap in r²SCAN, and a separate run found one of 0.73 eV in HSE06.", "Where the gap without exact exchange is narrow or closed, as it is here, HSE06's electronic permittivity can be far off.", "The remaining notes are on the crystal's structure and ground state.", "The magnetic order is undecided, since the lowest states are too close to rank with confidence.", "In its magnetic order, a distortion shifts atoms by up to 0.04 Å, which is averaged out in the structure that is given.", "The ground state's bands, in r²SCAN, touch or overlap only slightly, and that functional can close a real gap."]}, "run_times": {"this_property": ["HSE06 single point (15 atoms, 36 k-points, spin-polarised): 73 s on 16 vCPUs (AMD EPYC).", "HSE06 DFPT permittivity and Born charges with their ground state (15 atoms, 36 k-points, spin-polarised): 81 min on 32 vCPUs (AMD EPYC).", "PBEsol+U single point, 14 runs (15 atoms, spin-polarised): from 13 s (3×3×3 k-mesh, light settings) to 49 s (4×4×4 k-mesh) on 4 vCPUs (AMD EPYC), summing to 7.2 min.", "PBEsol+U single point (15 atoms, 6×6×6 k-mesh, spin-polarised): 31 s on 16 vCPUs (AMD EPYC).", "PBEsol+U search for the lowest filling of the orbitals, 2 runs (15 atoms, 18 k-points, spin-polarised, light settings): 17 to 24 s each on 4 vCPUs (AMD EPYC).", "PBEsol+U single point with band energies, 2 runs (15 atoms, 6×6×6 k-mesh, spin-polarised): 32 s (bands at 14 k-points) and 69 s (bands at 260 k-points) on 16 vCPUs (AMD EPYC).", "HSE06 DFPT permittivity and Born charges with their ground state (15 atoms, 5×5×5 k-mesh, further k-points of its own for the field's response, spin-polarised): 42 min on 32 vCPUs (AMD EPYC).", "Together these used 67 vCPU-hours."]}}